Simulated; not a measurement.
{"formula": "TiRuIr2", "space_group": "P4/mmm", "property": "optical response and colour of a metal", "method": {"name": "r²SCAN", "program": "dft", "known_error": "In our tests on 21 metals, its reflectance near 633 nm missed the measured one by 4 percentage points in the median, but by 19 to 28 in copper, TiN and AuAl₂, and in an earlier test by 38 in VN."}, "notes": ["The spectrum is that of independent particles, without local fields or spin–orbit coupling. The free electrons' damping isn't calculated, but taken as 0.1 eV. The transitions between bands are smeared by 0.1 eV, and their lifetimes, which would smooth peaks and dips, are left out.", "A reflectance is a flat surface's at normal incidence, and the colour is that of its mirror reflection in daylight. They and ε are means over polarisations. The film is free-standing and has that mean ε, and the sunlight is AM1.5G. The sphere is far smaller than the wavelength, and a value for a range is a mean over photon energy. The dip is the lowest clear local minimum from 390 to 750 nm, and its place is only rough.", "The lowest plasmon is taken as the first energy at which ε₁ rises through zero with an ε₂ under 2, or under 5 if that zero is sharp. The strongest peak of energy loss can lie far higher. Over 8 eV ε₁ often grazes zero, so the plasmon can be many eV wide, and another zero could have counted. Its energy hasn't been tested against measurement."], "structure": {"cell": {"a": 3.849, "c": 3.831}, "sites": [["Ti", "1a", 0, 0, 0], ["Ru", "1c", 0.5, 0.5, 0], ["Ir", "2e", 0, 0.5, 0.5]], "relaxed_in": "r²SCAN", "starting_structure": "a calculated one from the Alexandria database"}, "values": {"unscreened_plasma_energy_of_free_electrons_eV": 6.9, "polarisation_of_plasmon_and_onset": "none, as they are those of the mean ε", "lowest_plasmon_eV": 12.39, "interband_onset_eV": null, "reflectance_percent": {"450 nm": 68, "550 nm": 61, "633 nm": 57, "650 nm": 57}, "permittivity_at_633_nm": {"ε1": 10, "ε2": 32}, "dip_in_reflectance": {"wavelength_nm": 720, "reflectance_percent": 52}, "interband_ε2": {"0.5 eV": 63, "0.75 eV": 52, "1 eV": 38, "1.25 eV": 41, "1.5 eV": 24, "2 eV": 32, "3 eV": 32, "5 eV": 8.3}, "colour_CIELAB": {"L*": 82, "a*": 0, "b*": -6, "C*": 6}, "sunlight_absorbed_by_an_opaque_piece_percent": 33, "daylight_through_a_10_nm_film_percent": 10, "width_of_hyperbolic_range_eV": 0.0, "absorption_of_a_small_sphere_in_water_um2_per_um3": {"400 to 700 nm": 6.6, "700 to 1350 nm": 4.3}, "mean_interband_ε2_from_800_to_2500_nm": 43}, "ground_state": {"method": "r²SCAN", "program": "dft", "energy_above_hull_meV_per_atom": 53, "magnetic_order": "none"}, "notes_on_the_results": {"notes": ["The mean ε₁ first rises through zero at 1.63 eV, but with an ε₂ of 21 that is too damped to count as a plasmon. The lowest zero that is sharp, or has little loss, is the plasmon at 12.39 eV.", "Up to 8 eV, the mean ε₂ of the transitions between bands has a local peak of 44 at 2.6 eV. It is already over 1 at 0.3 eV, the lowest energy that is looked at, so no onset is given. A clear window, in which it stays under 1 just above the plasmon, is looked for only where the plasmon lies under 5 eV.", "At 633 nm, depending on the polarisation, it reflects 59% across c and 55% along c, a contrast of 3 points by the unrounded values.", "Between 0.5 and 5 eV, a small sphere of it in water absorbs with its most prominent peak at 1.62 eV, where its cross-section for each volume is 8.2 μm² per μm³ and ε is −1.7 + 17i for the polarisation that absorbs most. By 5 eV that cross-section has risen further, to 46. The sphere's plasmon needs ε₁ near −3.5 and a small ε₂.", "From 2.53 eV to 2.70 eV, ε₁ is negative for one polarisation and positive for another. But to count as hyperbolic it has to be larger in size than ε₂ in both, and no such range is 0.05 eV wide. Within that stretch it comes nearest at 2.61 eV, where ε is −5.4 + 45i across c and 5.1 + 43i along c."]}, "run_times": {"this_property": ["r²SCAN single point with independent-particle optics (4 atoms, 1,008 k-points, 252-point k-mesh for the optics, 72 bands, k·p interpolation between the k-points): 50 s on 4 vCPUs (Intel Xeon)."]}}